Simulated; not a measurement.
{"property": "core-level binding energies and their shifts (XPS)", "surface": "amorphous SiO₂ with 4.1 OH per nm²", "species": "What this step leaves on the surface.", "step": "First ligand exchange, on amorphous SiO₂ with 4.1 OH per nm²: BCl₃ binds at O–H and loses Cl as HCl", "equation": "O–H* + BCl₃ → O–BCl₂* + HCl", "notation": "A star marks what is bound to the surface.", "molecules": ["BCl₃, boron trichloride", "HCl, hydrogen chloride"], "structure_from": "r²SCAN+rVV10 in our DFT code relaxed it, after a search with a learned potential. In that functional the step's energy is -0.67 eV, where a negative one is downhill. That doesn't show that the step occurs, and the product may have lower forms.", "series": ["Core levels after a step on several surfaces: BCl₃ binds at X–H and loses Cl as HCl, changing the surface", "Core levels after a step on amorphous SiO₂ with 4.1 OH per nm²: MCl₃ binds at O–H and loses Cl as HCl, changing the central atom M", "Core levels after a step on amorphous SiO₂ with 4.1 OH per nm²: BCl₃ loses one Cl after another, the first as it arrives from the gas, changing the number of ligands already lost"], "slab": "The slab was cut from a glass that the learned potential PET-MAD-S 1.6 quenched from the melt, and that r²SCAN+rVV10 relaxed to zero stress. Its lower part is held, and the cut bonds there are capped with H or OH. That potential chose which silanols to condense, and annealed the top, and r²SCAN+rVV10 then chose among several forms. Here its cell has 60 O, 29 Si, 11 H, B and 2 Cl in all, on 1.45 nm², which makes 0.69 of the added species per nm². This is one patch of 1.5 nm² of one glass, whose sites differ from each other and from other patches'. It has strained small rings, and hollows about 5 Å deep. The clean face is metastable, as a rearranged form of a slab of 101 atoms lies about 1.6 eV lower in r²SCAN+rVV10.", "definition": "A binding energy is the energy that takes one electron out of that atom's core shell, with the other electrons relaxed and the nuclei held, as in the main line of an X-ray photoelectron spectrum (XPS). It counts from the clean face's vacuum level, with the substrate's own lines held where they are on the clean face, as spectra are aligned in practice. A measured spectrum counts from the sample's Fermi level, and so lies several eV lower, so it's the distances between the lines here, the substrate's included, that compare with one. A shift is this line less the other, so that a positive one is a higher binding energy. Its initial-state part is the change in the depth of the shell's Kohn–Sham level without a hole, and its final-state part is the rest, which is negative where the hole is better screened. Satellites, multiplets and vibrations are left out.", "method": "Plane-wave PAW DFT in VASP 6.6.1, in r²SCAN, HSE06 and PBEsol, all on that one structure, with a cutoff of 450 eV, real-space projectors, Gaussian smearing of 0.05 eV, the Γ point, and the Coulomb kernel cut off across the vacuum. The PAW files are O, Si_GW, H, B and Cl_GW. Each energy is the difference of two self-consistent total energies, with and without the hole (ΔSCF). The hole is spherical and has no spin, and the rest of the core is frozen. The runs have no spin. The electron leaves the slab. Our own classical correction turns the thin slab, with a hole in every cell, into a thick solid with one hole. It treats the hole as a charge in a layered dielectric (after Komsa and Pasquarello, Phys. Rev. Lett. 110, 095505, 2013), whose permittivity is the slab's own answer to a field in r²SCAN. With a hole the bands' fillings are held, with few or no empty bands, so VASP's warnings of too few bands and of their order are expected. The energy is minimised until a step gains under 3 meV, or for at most 16 steps (twice, if those still gain over 30), in PBEsol from the ground state's orbitals, and then in each other functional from the last one's. That aims at the state which grows out of the ground state, though where the hole pulls an empty level down, electrons can drift into it. Charges are Bader's, from critic2, and count the hole's own. They're only a rough guide to a shift, since a hole makes its atom's basin swell, and the border between two atoms of one element moves easily. So a species' gain of Bader electrons overstates what the hole draws from the slab, most of all where its atom is bonded to the surface. A bond here is a distance within about 0.4 Å of the sum of two covalent radii.", "scale": "The calculation gives only differences, so each functional is made to match one measured line of each element, which no shift depends on: B 1s at 199.98 eV in BCl3 gas (as given by Beach, 1985); Cl 2p3/2 at 207.39 eV in HCl gas (as given by Beach, 1985); O 1s at 539.9 eV in H2O gas (as given by Ozaki et al., 2016); Si 2p3/2 at 107.1 eV in SiH4 gas (our estimate from the 107.3 eV that Ozaki et al., 2016 give for Si 2p, which we take for the doublet's centre).", "known_errors": "Our lab check was on OH, water and small molecules on oxides, half of them on TiO₂. r²SCAN missed 14 measured shifts between two lines of one element in one sample by 0.30 eV on average, or 11% of their mean size (HSE06 by 0.31 eV and PBEsol by 0.29 eV), and by 1.1 at most, and had the right sign in 14 of the 14 of 0.2 eV or more. It missed 4 distances between lines of unlike elements by 0.34 eV on average, or 0.16% (HSE06 by 0.26 eV and PBEsol by 0.53 eV), and by 0.5 at most. That met our own marks. It had no case like this one, with such a species on this sort of substrate, so these values' errors may be larger. On the molecules by which we chose the PAW files, r²SCAN's shifts differed on average from those of all-electron PySCF, whose whole core relaxes, by 0.10 eV for B (3%; 5 molecules; 0.12 eV in the final-state part alone), 0.09 eV for Cl (3%; 7 molecules; 0.03 eV in the final-state part alone), 0.03 eV for O (2%; 8 molecules; 0.05 eV in the final-state part alone) and 0.18 eV for Si (7%; 6 molecules; 0.11 eV in the final-state part alone). In tests on a few insulators and semiconductors, a line moved by 0.03 eV on average and 0.16 at most with the holes twice as far apart, at the same coverage (21 holes, in PBEsol); by 0.03 eV on average and 0.10 at most with a thicker slab (9 holes, in PBEsol); by 0.01 eV on average and 0.08 at most with a finer k-mesh (15 holes, in PBEsol); by 0.03 eV on average and 0.13 at most with a cutoff of 600 eV and exact projectors (9 holes, in r²SCAN). Between our thin slabs of one compound, the distance of the substrate's own lines from each other varies by up to about 0.4 eV (0.7 in SrTiO₃). No shift of a surface species from a free molecule was checked against measurements, and such a one also has the error of the face's vacuum level. The lines are for this coverage, and include the field of the species in the other cells. In three PBEsol tests outside metals, a quarter of the coverage moved a line by 0.14 to 0.37 eV, or 14 to 27% of the species' change to the vacuum level. A line also depends on its structure: bonds 0.02 Å shorter moved one molecule's Hf 4f by 0.22 eV.", "substrate": {"about": "Its own lines are of a hole on one atom near the clean slab's middle, which is only 5 Å under its outermost atoms, moved by their initial-state shifts to the mean of that element's atoms there.", "binding_energy_eV": {"Si 2p3/2": {"r²SCAN": 108.86, "HSE06": 108.91, "PBEsol": 108.59}, "O 1s": {"r²SCAN": 538.2, "HSE06": 538.17, "PBEsol": 538.16}}, "standard_deviation_of_those_atoms'_levels_in_r²SCAN_eV": {"Si": 0.18, "O": 0.16}, "electronic_permittivity_in_the_slab's_middle_in_r²SCAN": 2.3, "change_of_the_vacuum_level_from_the_clean_face's_in_r²SCAN_eV": 0.34}, "lines": [{"line": "B 1s", "atom": "B1", "which_is": "B in BCl2, bonded to 2 Cl, and to O of the surface", "atoms_like_it_with_itself": 1, "bond_lengths_ang": {"Cl": [1.74, 1.78], "surface O": [1.33]}, "height_over_the_clean_face's_outermost_heavy_atom_ang": 0.2, "binding_energy_eV": {"r²SCAN": 199.4, "HSE06": 199.39, "PBEsol": 199.31}, "shifts": [{"from": "free BCl3's B bonded to 3 Cl", "eV": {"r²SCAN": -0.58, "HSE06": -0.58, "PBEsol": -0.67}, "initial-state_part_in_r²SCAN_eV": -0.12, "final-state_part_in_r²SCAN_eV": -0.46}], "in_r²SCAN": {"bader_charge_without_and_with_the_hole_e": [2.18, 1.21], "species'_gain_of_bader_electrons_with_the_hole": 0.46, "correction_for_the_hole's_images_already_included_eV": 2.38}}, {"line": "Cl 2p3/2", "atom": "Cl2", "which_is": "Cl in BCl2, bonded to B", "atoms_like_it_with_itself": 2, "bond_lengths_ang": {"B": [1.74]}, "height_over_the_clean_face's_outermost_heavy_atom_ang": 1.9, "binding_energy_eV": {"r²SCAN": 206.13, "HSE06": 206.15, "PBEsol": 206.08}, "shifts": [{"from": "free BCl3's Cl bonded to B", "eV": {"r²SCAN": -0.75, "HSE06": -0.74, "PBEsol": -0.78}, "initial-state_part_in_r²SCAN_eV": -0.2, "final-state_part_in_r²SCAN_eV": -0.55}], "in_r²SCAN": {"bader_charge_without_and_with_the_hole_e": [-0.69, 0.09], "species'_gain_of_bader_electrons_with_the_hole": 0.12, "range_of_the_like_atoms'_initial-state_shifts_from_this_one_eV": [0.0, 0.33], "correction_for_the_hole's_images_already_included_eV": 2.5}}, {"line": "O 1s", "atom": "O3", "which_is": "surface O bonded to Si, and to B of the species", "atoms_like_it_with_itself": 1, "bond_lengths_ang": {"Si": [1.63], "species B": [1.33]}, "height_over_the_clean_face's_outermost_heavy_atom_ang": -0.4, "binding_energy_eV": {"r²SCAN": 538.89, "HSE06": 538.88, "PBEsol": 538.87}, "shifts": [{"from": "the substrate's own line", "eV": {"r²SCAN": 0.69, "HSE06": 0.71, "PBEsol": 0.71}, "initial-state_part_in_r²SCAN_eV": 0.57, "final-state_part_in_r²SCAN_eV": 0.12}], "in_r²SCAN": {"bader_charge_without_and_with_the_hole_e": [-1.6, -0.9], "correction_for_the_hole's_images_already_included_eV": 2.32}}], "agreement_of_the_functionals": {"shifts_whose_sign_they_agree_on": 3, "shifts_whose_sign_they_disagree_on": 0, "their_mean_span": "0.05 eV, or 7% of the shifts' mean size"}, "clean_face's_top_atoms'_binding_energies_in_r²SCAN_eV": ["O bonded to H and Si, 0.0 Å deep: 537.80", "O bonded to H and Si, 0.4 Å deep: 538.92", "O bonded to 2 Si, 2.8 Å deep: 538.15"], "structure": {"about": "In Å, with z along the outward normal. The atoms with lines are numbered, and the rest of the species and the slab's nearest atoms follow.", "cell_ang": [[12.048, 0.0, 0.0], [-0.184, 12.041, 0.0], [0.0, 0.0, 23.0]], "atoms": ["B1 0.00 0.00 0.00", "Cl2 0.41 -0.32 1.66", "O3 -1.00 -0.65 -0.59", "Cl 0.96 1.21 -0.88", "Si -1.89 -0.79 -1.95", "H -0.35 3.19 -0.53", "O -1.61 -2.30 -2.51", "O -3.43 -0.54 -1.56", "O -1.47 0.35 -2.99", "O -1.06 3.84 -0.55", "O 1.58 3.10 -3.74", "O 1.83 0.44 -4.18"]}, "run_times": ["the ground state of a slab in VASP, in PBEsol and then r²SCAN and then HSE06, with its answer to a field (103 atoms): 797 s on 16 vCPUs (Intel Xeon).", "a core hole of a slab in VASP, in PBEsol and then r²SCAN and then HSE06, 3 runs (103 atoms): 474 to 627 s each on 16 vCPUs (AMD EPYC, Intel Xeon)."]}